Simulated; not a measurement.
{"formula": "AuHf4N2S", "space_group": "P-6m2", "property": "relaxed structure and formation energy", "method": {"name": "r²SCAN", "program": "dft", "known_error": "On compounds other than oxides and halides in our tests, it missed measured formation enthalpies by 0.06 eV per atom and volumes by 1.6% on average. Its competing phases and elements may have used any of our builds. Put on one zero, their energies agreed within 0.13 meV per atom in nine of ten, but about one magnetic run in fifty ended in another state."}, "notes": ["A learned potential took the relaxation's first steps, and DFT finished it. No distortion of lower symmetry was looked for, except any that an order of spins or orbitals brings, so the crystal may be unstable against one.", "The values with spin–orbit coupling rest on a further run, with no atom moved. All the others leave it out.", "The hull is built from a list of measured and predicted phases of these elements, in the same method. Most of those were relaxed by a learned potential and then loosely by DFT, which in a few left the potential's cell as it was.", "In our tests the cohesive energies of 22 transition metals missed by 0.4 eV per atom on average, and a compound carries its elements' errors in proportion.", "The states at the Fermi level are averaged over about 0.1 eV.", "A label such as Hf1 counts that element's sites, in the structure's order.", "Our list of phases has no other structure of this formula, so none was compared."], "values": {"formation_energy_eV_per_atom": -1.434, "energy_above_hull_meV_per_atom": 106, "cohesive_energy_eV_per_atom": 6.61, "band_gap_eV": 0.0, "states_at_fermi_level_per_eV_per_atom": 0.31, "unenhanced_sommerfeld_coefficient_mJ_per_K2_per_mol_of_atoms": 0.73, "density_g_per_cm3": 13.38, "volume_Å3_per_atom": 15.06, "magnetic_order": "none", "formation_energy_with_spin_orbit_eV_per_atom": -1.439, "band_gap_with_spin_orbit_eV": 0.0, "states_at_fermi_level_with_spin_orbit_per_eV_per_atom": 0.35, "dimensions_of_bonding": 3, "is_polar": false, "nearest_neighbours_Å": {"Hf–N": 2.24, "Hf–S": 2.62, "Au–Hf": 2.9}, "neighbours": {"Au": "6 Hf at 2.90 Å and 6 Au at 3.29 Å [anticuboctahedron]", "Hf1": "3 N at 2.27 Å, 3 S at 2.62 Å and 10 Hf (3 at 3.09, 6 at 3.29 and 1 at 3.61 Å) [HfN₃S₃ octahedron, angles 78 to 94°]", "Hf2": "3 N at 2.24 Å, 3 Au at 2.90 Å and 9 Hf (3 at 3.09 and 6 at 3.29 Å)", "N": "6 Hf (3 at 2.24 and 3 at 2.27 Å)", "S": "6 Hf at 2.62 Å"}, "lowest_mixture_of_other_formulas": [{"formula": "Hf2AuN", "space_group": "Cmcm", "share_of_atoms": 0.5, "formation_energy_eV_per_atom": -1.276, "structure_is_from": "Alexandria"}, {"formula": "HfN", "space_group": "P6_3/mmc", "share_of_atoms": 0.25, "formation_energy_eV_per_atom": -1.918, "structure_is_from": "OQMD"}, {"formula": "HfS", "space_group": "P-6m2", "share_of_atoms": 0.25, "formation_energy_eV_per_atom": -1.689, "structure_is_from": "the Materials Project"}], "energy_above_that_mixture_meV_per_atom": 106}, "structure": {"cell": {"a": 3.288, "c": 12.872}, "sites": [["Au", "1a", 0, 0, 0], ["Hf", "2g", 0, 0, 0.3599], ["Hf", "2h", "1/3", "2/3", 0.1699], ["N", "2i", "2/3", "1/3", 0.2625], ["S", "1d", "1/3", "2/3", 0.5]], "relaxed_in": "r²SCAN", "before_relaxation": {"source": "a calculated one from the Open Quantum Materials Database", "space_group": "P-6m2", "cell": {"a": 3.286, "c": 12.931}, "sites": [["Au", "1a", 0, 0, 0], ["Hf", "2g", 0, 0, 0.3606], ["Hf", "2h", "1/3", "2/3", 0.1707], ["N", "2i", "2/3", "1/3", 0.2627], ["S", "1d", "1/3", "2/3", 0.5]]}}, "notes_on_the_results": {"notes": ["Through its 3 N and 3 S, Hf1 shares a face with 1 Hf, edges with 9 Hf, and corners with 9 Hf (Hf–N/S–Hf 138 to 179°). Through its 3 N, Hf2 shares edges with 3 Hf, and corners with 9 Hf (Hf–N–Hf 94 to 179°). That count leaves out Au.", "The formation energy is relative to fcc Au, hcp Hf, N₂ molecules and orthorhombic S₈.", "The HfN in the mixture lies 39 meV per atom below a measured form, which is in space group Fm-3m (COD 1539063).", "No lower state came from starting with parallel spins."]}, "run_times": {"relaxation_and_ground_state": ["The learned potential PET-MAD, first guess at the structure, which DFT may not use (8 atoms): 12 s on 4 vCPUs (AMD EPYC).", "r²SCAN single point, 5 runs (8 atoms): from 9 s (363 k-points, light settings) to 22 s (900 k-points) on 4 vCPUs (AMD EPYC), summing to 75 s.", "r²SCAN relaxation (8 atoms, 363 k-points, 6 steps): 22 s on 4 vCPUs (AMD EPYC).", "r²SCAN single point with band energies (8 atoms, 432 k-points, bands at 150 k-points): 32 s on 4 vCPUs (AMD EPYC).", "r²SCAN single point with density of states (8 atoms, 243 k-points, 1,944-point k-mesh for the density of states): 22 s on 4 vCPUs (AMD EPYC).", "r²SCAN+SOC single point with density of states (8 atoms, 243 k-points, 1,944-point k-mesh for the density of states): 36 s on 16 vCPUs (AMD EPYC).", "Together these used 20 vCPU-minutes."]}}